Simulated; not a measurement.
{"formula": "Ir4Pt", "space_group": "I4/m", "property": "Mössbauer parameters", "of": {"nucleus": "193Ir"}, "method": {"name": "r²SCAN", "program": "dft", "known_error": "These runs use's own PAW data, which differ from the ground state's."}, "notes": ["Spin–orbit coupling is left out, which can move the gradients at and beside Ir and Pt. In our tests it moved some heavy elements' by next to nothing, and Bi's in Bi₂Se₃ by over half."], "structure": {"cell": {"a": 6.109, "c": 3.86}, "sites": [["Ir", "8h", 0.1974, 0.4024, 0], ["Pt", "2a", 0, 0, 0]], "relaxed_in": "r²SCAN", "starting_structure": "a calculated one from the Alexandria database"}, "values": {"sites": {"Ir": {"isomer_shift_mm_per_s": -0.15, "quadrupole_splitting_mm_per_s": -0.2, "Vzz_1e21_V_per_m2": -1.26, "asymmetry": 0.25, "Vzz_axis": "at right angles to c"}}}, "ground_state": {"method": "r²SCAN", "program": "dft", "energy_above_hull_meV_per_atom": 51, "magnetic_order": "none"}, "notes_on_the_results": {"notes": ["The parameters are for atoms at rest. Velocities are for the γ ray of 73 keV. The splitting has the sign of eQVzz, for the ground level's tabulated quadrupole moment Q of +751 mb (Stone, IAEA, INDC(NDS)-0833, 2021).", "By Löwdin's projections in the DFT code, Ir's d orbitals hold 7.87 electrons, and dxy + dx²−y² − (dxz + dyz)/2 − dz² is −0.01, with z along the axis of Vzz. These counts move charge from anions to cations, so they compare only between sites with like neighbours, and to about 0.03 electron. A positive imbalance makes Vzz more positive, but uneven p orbitals, which aren't counted, often outweigh it.", "The isomer shift is against Ir metal, from the density at the nucleus by a straight line that is fitted to the measured shifts of 7 sites. So few sites make the known error itself unsure, and five of them are complex ions, which we calculated in salts of our own choice."]}, "run_times": {"this_property": ["r²SCAN single point with electric field gradients (5 atoms, 5,625 k-points): 80 s on 4 vCPUs (Intel Xeon).", "r²SCAN single point with electric field gradients on a coarser k-mesh as a check (5 atoms, 2,592 k-points): 28 s on 4 vCPUs (Intel Xeon).", "r²SCAN single point (5 atoms, 1,215 k-points): 16 s on 4 vCPUs (AMD EPYC).", "Together these used 8.3 vCPU-minutes."]}}